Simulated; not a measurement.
{"formula": "KNa4Cu3Cl12", "space_group": "Im-3", "property": "magnetic ground state among collinear orders", "method": {"name": "r²SCAN", "program": "dft", "known_error": "On oxides and halides that come out as metals without a U in our tests, it told rightly whether a magnet has a net moment or is an antiferromagnet in 25 of 44, and gave moments to 32 of 38 that have no magnetic order. Its competing phases and elements may have used any of our builds. Put on one zero, their energies agreed within 0.13 meV per atom in nine of ten, but about one magnetic run in fifty ended in another state."}, "notes": ["The moments are spins alone, and a site's is that within a sphere whose radius is about 0.4 of its atom's shortest bond.", "The polarisation is averaged over about 0.1 eV.", "Without a U, r²SCAN can turn an insulating oxide or halide with moments into a metal.", "r²SCAN can give a metal moments that are too large, or that the real one lacks, and can choose the wrong order."], "caution": "Some of these results are doubtful; see the notes after them.", "structure": {"cell": {"a": 9.829}, "sites": [["K", "2a", 0, 0, 0], ["Na", "8c", 0.25, 0.25, 0.25], ["Cu", "6b", 0, 0.5, 0.5], ["Cl", "24g", 0, 0.1586, 0.3354]], "relaxed_in": "r²SCAN", "starting_structure": "a calculated one from the Alexandria database"}, "values": {"magnetic_order": "ferromagnetic", "kind_of_order_is_decided_in_this_method": false, "net_moment_μB_per_formula_unit": 2.0, "magnetisation_T": 0.049, "site_moments_μB": {"Cu": 0.4, "Cl": 0.05}, "spin_polarisation_at_fermi_level_percent": 100, "whole_band_gap_of_the_insulating_spin_eV": 1.46, "list_of_orders": [{"order": "spins opposed in all of the Cu–Cu pairs at 4.91 Å", "energy_meV_per_magnetic_atom": -0.1}, {"order": "spins opposed in 2/3 of the Cu–Cu pairs at 4.91 Å", "energy_meV_per_magnetic_atom": -0.1}, {"order": "parallel spins", "energy_meV_per_magnetic_atom": 0}, {"order": "spins opposed in 1/3 of the Cu–Cu pairs at 4.91 Å", "energy_meV_per_magnetic_atom": 0.2}]}, "ground_state": {"method": "r²SCAN", "program": "dft", "energy_above_hull_meV_per_atom": 54}, "notes_on_the_results": {"notes": ["By their coarse meshes of k-points, the list's energies can be several meV off.", "The magnetic order is undecided, since the lowest states are too close to rank with confidence. One of them has opposed spins and no net moment, and the values are for another.", "No state is clearly lower than this one, of those found from five collinear starts. The list's distances and energies, per Cu, are from rougher runs with fewer k-points, on the structure relaxed from parallel spins. With the full k-points, and relaxed only where that promised a gain, the best other state lies 0.1 meV per Cu lower. That is so slight that parallel spins are shown by convention. The list leaves out the state without moments, which lies at +156.", "The ground state's Fermi level lies less than 0.1 eV above a gap of about 0.5 eV, with 2 electrons between them for every 20 atoms, and less than 0.1 eV below a gap of about 0.9 eV, with 1 hole between them for every 20 atoms. It is a half-metal, with its gap in the minority spin."]}}